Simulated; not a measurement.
{"material": "amorphous Zr₀.₇Sr₀.₃O₁.₇ on 4H-SiC", "family": "amorphous insulators on GaN and silicon carbide", "design": {"channel": "4H-SiC", "host": "Zr", "guest": "Sr", "share": 0.3, "nitrogen": 0}, "what": "one periodic stack of amorphous Zr₀.₇Sr₀.₃O₁.₇ and 4H-SiC(0001), with two interfaces", "formula": "Sr10Zr24C120H24O70Si120", "method": "Quenched from the melt with the learned potential PET-MAD, and partly relaxed in r²SCAN with the channel's inner planes held. The barriers use this stack's line-up, HSE06 edges for the channel, and dielectric-dependent PBE0 edges for the vibrating glass. The channel is two mirrored halves, whose backs are capped with hydrogen and face each other across a gap.", "check_against_measurements": {"summary": "Barriers for holes were compared with 18 photoemission values from three groups, mostly of simple oxides on GaN. A change of insulator within one group's values was 0.63 eV off, against 1.03 eV for predicting no change, but among the metal oxides alone it was hardly better than predicting no change. Barriers for electrons failed the same check (1.6 eV off, no better than no change), and oxynitrides, the interface's own dipole and the other properties are unchecked.", "properties": {"barrier for holes": {"bar": "missed, with an error in a change of 0.63 eV, where 0.5 was allowed and predicting no change gives 1.03", "least_change_taken_as_resolved": "0.65 eV"}}, "failed": {"barrier for electrons": "an error in a change of 1.63 eV, against a bar of 0.50 and 1.60 for predicting no change"}}, "known_limit": "Against 12 measured cases on GaN and SiC, ten of this method's conduction edges were within about 0.8 eV, as often high as low. MgO's was about 3 eV too low, and that of an oxide of Al and Ti 1.5 eV too high. So a change in the barrier for electrons between insulators was no better than predicting none.", "caveats": ["By our own rule, a cell is partly crystallised if its cations' strongest Bragg peak is over half a perfect crystal's. Glassy ones have 0.15 to 0.4 of it, and some lie between.", "The hybrid's gaps of these glasses can miss those of real films by about 2 eV either way. Silica's is 9.9 eV against a measured 8.9 (Afanas'ev and Stesmans, 2000), and MgO's barriers on GaN are 2.3 eV for holes and 0.1 for electrons, against a measured 1.2 and 2.8 (Supardan and colleagues, 2019)."], "quench_ps": 13.8, "partly_crystallised": false, "strongest_bragg_peak_of_the_cations": 0.458, "barriers_ev": {"electrons": 0.666, "holes": 2.009}, "r2scan_gap_at_one_k_point_ev": 1.921, "largest_force_left_ev_angstrom": 0.136, "structure_from_learned_potential": {"lattice_angstrom": [[9.228, 5.328, 0.0], [-9.228, 5.328, 0.0], [0.0, 0.0, 45.042]], "sites_fractional": [["Si", 0.9983, 0.5028, 0.6079], ["Si", 0.1726, 0.8354, 0.6098], ["Si", 0.9995, 0.0085, 0.6096], ["Si", 0.1656, 0.3368, 0.6079], ["Si", 0.3328, 0.6697, 0.6076], ["Si", 0.334, 0.1689, 0.6091], ["Si", 0.4998, 0.5012, 0.6077], ["Si", 0.6686, 0.8378, 0.607], ["Si", 0.5001, 0.0014, 0.6098], ["Si", 0.6639, 0.3365, 0.608], ["Si", 0.8338, 0.6679, 0.6099], ["Si", 0.8318, 0.1712, 0.6076], ["C", 0.1661, 0.6685, 0.5942], ["C", 0.3345, 0.0026, 0.5951], ["C", 0.1676, 0.1701, 0.5951], ["C", 0.3336, 0.5026, 0.5947], ["C", 0.5, 0.8359, 0.5944], ["C", 0.4982, 0.3348, 0.5941], ["C", 0.668, 0.6682, 0.5946], ["C", 0.8342, 0.0048, 0.5939], ["C", 0.6641, 0.1691, 0.595], ["C", 0.8316, 0.5023, 0.5944], ["C", 0.0022, 0.8378, 0.5972], ["C", 0.9999, 0.3368, 0.5939], ["Si", 0.1665, 0.6671, 0.5525], ["Si", 0.3335, 0.0004, 0.553], ["Si", 0.1668, 0.167, 0.5528], ["Si", 0.3333, 0.5004, 0.5525], ["Si", 0.4998, 0.834, 0.5525], ["Si", 0.4996, 0.3334, 0.5524], ["Si", 0.6671, 0.6666, 0.5526], ["Si", 0.8338, 0.0009, 0.5524], ["Si", 0.6658, 0.1668, 0.5528], ["Si", 0.8329, 0.5005, 0.5526], ["Si", 0.0004, 0.8341, 0.5536], ["Si", 0.0, 0.334, 0.5523], ["C", 0.1667, 0.5, 0.5387], ["C", 0.3333, 0.8333, 0.5387], ["C", 0.1667, 1.0, 0.5387], ["C", 0.3333, 0.3333, 0.5387], ["C", 0.5, 0.6667, 0.5387], ["C", 0.5, 0.1667, 0.5387], ["C", 0.6667, 0.5, 0.5387], ["C", 0.8333, 0.8333, 0.5387], ["C", 0.6667, 1.0, 0.5387], ["C", 0.8333, 0.3333, 0.5387], ["C", 0.0, 0.6667, 0.5387], ["C", 0.0, 0.1667, 0.5387], ["Si", 0.1667, 0.5, 0.4966], ["Si", 0.3333, 0.8333, 0.4966], ["Si", 0.1667, 1.0, 0.4966], ["Si", 0.3333, 0.3333, 0.4966], ["Si", 0.5, 0.6667, 0.4966], ["Si", 0.5, 0.1667, 0.4966], ["Si", 0.6667, 0.5, 0.4966], ["Si", 0.8333, 0.8333, 0.4966], ["Si", 0.6667, 1.0, 0.4966], ["Si", 0.8333, 0.3333, 0.4966], ["Si", 0.0, 0.6667, 0.4966], ["Si", 0.0, 0.1667, 0.4966], ["C", 0.1667, 0.6667, 0.4826], ["C", 0.3333, 0.0, 0.4826], ["C", 0.1667, 0.1667, 0.4826], ["C", 0.3333, 0.5, 0.4826], ["C", 0.5, 0.8333, 0.4826], ["C", 0.5, 0.3333, 0.4826], ["C", 0.6667, 0.6667, 0.4826], ["C", 0.8333, 0.0, 0.4826], ["C", 0.6667, 0.1667, 0.4826], ["C", 0.8333, 0.5, 0.4826], ["C", 0.0, 0.8333, 0.4826], ["C", 0.0, 0.3333, 0.4826], ["Si", 0.1667, 0.6667, 0.4407], ["Si", 0.3333, 0.0, 0.4407], ["Si", 0.1667, 0.1667, 0.4407], ["Si", 0.3333, 0.5, 0.4407], ["Si", 0.5, 0.8333, 0.4407], ["Si", 0.5, 0.3333, 0.4407], ["Si", 0.6667, 0.6667, 0.4407], ["Si", 0.8333, 0.0, 0.4407], ["Si", 0.6667, 0.1667, 0.4407], ["Si", 0.8333, 0.5, 0.4407], ["Si", 0.0, 0.8333, 0.4407], ["Si", 0.0, 0.3333, 0.4407], ["C", 1.0, 0.5, 0.4269], ["C", 0.1667, 0.8333, 0.4269], ["C", 0.0, 0.0, 0.4269], ["C", 0.1667, 0.3333, 0.4269], ["C", 0.3333, 0.6667, 0.4269], ["C", 0.3333, 0.1667, 0.4269], ["C", 0.5, 0.5, 0.4269], ["C", 0.6667, 0.8333, 0.4269], ["C", 0.5, 1.0, 0.4269], ["C", 0.6667, 0.3333, 0.4269], ["C", 0.8333, 0.6667, 0.4269], ["C", 0.8333, 0.1667, 0.4269], ["Si", 1.0, 0.5, 0.3848], ["Si", 0.1667, 0.8333, 0.3848], ["Si", 0.0, 0.0, 0.3848], ["Si", 0.1667, 0.3333, 0.3848], ["Si", 0.3333, 0.6667, 0.3848], ["Si", 0.3333, 0.1667, 0.3848], ["Si", 0.5, 0.5, 0.3848], ["Si", 0.6667, 0.8333, 0.3848], ["Si", 0.5, 1.0, 0.3848], ["Si", 0.6667, 0.3333, 0.3848], ["Si", 0.8333, 0.6667, 0.3848], ["Si", 0.8333, 0.1667, 0.3848], ["C", 0.1667, 0.6667, 0.3708], ["C", 0.3333, 0.0, 0.3708], ["C", 0.1667, 0.1667, 0.3708], ["C", 0.3333, 0.5, 0.3708], ["C", 0.5, 0.8333, 0.3708], ["C", 0.5, 0.3333, 0.3708], ["C", 0.6667, 0.6667, 0.3708], ["C", 0.8333, 0.0, 0.3708], ["C", 0.6667, 0.1667, 0.3708], ["C", 0.8333, 0.5, 0.3708], ["C", 0.0, 0.8333, 0.3708], ["C", 0.0, 0.3333, 0.3708], ["H", 0.1667, 0.6667, 0.3471], ["H", 0.3333, 0.0, 0.3471], ["H", 0.1667, 0.1667, 0.3471], ["H", 0.3333, 0.5, 0.3471], ["H", 0.5, 0.8333, 0.3471], ["H", 0.5, 0.3333, 0.3471], ["H", 0.6667, 0.6667, 0.3471], ["H", 0.8333, 0.0, 0.3471], ["H", 0.6667, 0.1667, 0.3471], ["H", 0.8333, 0.5, 0.3471], ["H", 0.0, 0.8333, 0.3471], ["H", 0.0, 0.3333, 0.3471], ["Si", 0.0, 0.4973, 0.9987], ["Si", 0.1642, 0.831, 0.0002], ["Si", 0.9983, 0.9957, 0.9999], ["Si", 0.1685, 0.3356, 0.9972], ["Si", 0.3315, 0.6734, 0.9997], ["Si", 0.3342, 0.1647, 0.9971], ["Si", 0.5024, 0.5068, 0.9973], ["Si", 0.6664, 0.8367, 1.0], ["Si", 0.5027, 0.005, 0.001], ["Si", 0.6679, 0.336, 0.0085], ["Si", 0.8337, 0.6684, 0.0006], ["Si", 0.8383, 0.169, 0.0001], ["C", 0.164, 0.6656, 0.0143], ["C", 0.3337, 0.0006, 0.0135], ["C", 0.1679, 0.1663, 0.012], ["C", 0.335, 0.5045, 0.0123], ["C", 0.5012, 0.8374, 0.014], ["C", 0.499, 0.3354, 0.0126], ["C", 0.6669, 0.6695, 0.0136], ["C", 0.834, 0.0006, 0.0141], ["C", 0.6698, 0.1692, 0.0146], ["C", 0.8347, 0.5021, 0.0145], ["C", 0.9999, 0.8324, 0.0147], ["C", 0.0026, 0.3337, 0.0137], ["Si", 0.1663, 0.6661, 0.0558], ["Si", 0.3327, 0.9998, 0.0556], ["Si", 0.1667, 0.1664, 0.0548], ["Si", 0.3334, 0.501, 0.0548], ["Si", 0.4998, 0.8334, 0.0559], ["Si", 0.4986, 0.3338, 0.0561], ["Si", 0.6663, 0.6675, 0.0556], ["Si", 0.834, 0.0001, 0.0559], ["Si", 0.6673, 0.1664, 0.057], ["Si", 0.8346, 0.5013, 0.0568], ["Si", 0.0001, 0.8336, 0.0561], ["Si", 0.0015, 0.3335, 0.0554], ["C", 0.1667, 0.5, 0.0698], ["C", 0.3333, 0.8333, 0.0698], ["C", 0.1667, 1.0, 0.0698], ["C", 0.3333, 0.3333, 0.0698], ["C", 0.5, 0.6667, 0.0698], ["C", 0.5, 0.1667, 0.0698], ["C", 0.6667, 0.5, 0.0698], ["C", 0.8333, 0.8333, 0.0698], ["C", 0.6667, 1.0, 0.0698], ["C", 0.8333, 0.3333, 0.0698], ["C", 0.0, 0.6667, 0.0698], ["C", 0.0, 0.1667, 0.0698], ["Si", 0.1667, 0.5, 0.1118], ["Si", 0.3333, 0.8333, 0.1118], ["Si", 0.1667, 1.0, 0.1118], ["Si", 0.3333, 0.3333, 0.1118], ["Si", 0.5, 0.6667, 0.1118], ["Si", 0.5, 0.1667, 0.1118], ["Si", 0.6667, 0.5, 0.1118], ["Si", 0.8333, 0.8333, 0.1118], ["Si", 0.6667, 1.0, 0.1118], ["Si", 0.8333, 0.3333, 0.1118], ["Si", 0.0, 0.6667, 0.1118], ["Si", 0.0, 0.1667, 0.1118], ["C", 0.1667, 0.6667, 0.1258], ["C", 0.3333, 0.0, 0.1258], ["C", 0.1667, 0.1667, 0.1258], ["C", 0.3333, 0.5, 0.1258], ["C", 0.5, 0.8333, 0.1258], ["C", 0.5, 0.3333, 0.1258], ["C", 0.6667, 0.6667, 0.1258], ["C", 0.8333, 0.0, 0.1258], ["C", 0.6667, 0.1667, 0.1258], ["C", 0.8333, 0.5, 0.1258], ["C", 0.0, 0.8333, 0.1258], ["C", 0.0, 0.3333, 0.1258], ["Si", 0.1667, 0.6667, 0.1677], ["Si", 0.3333, 0.0, 0.1677], ["Si", 0.1667, 0.1667, 0.1677], ["Si", 0.3333, 0.5, 0.1677], ["Si", 0.5, 0.8333, 0.1677], ["Si", 0.5, 0.3333, 0.1677], ["Si", 0.6667, 0.6667, 0.1677], ["Si", 0.8333, 0.0, 0.1677], ["Si", 0.6667, 0.1667, 0.1677], ["Si", 0.8333, 0.5, 0.1677], ["Si", 0.0, 0.8333, 0.1677], ["Si", 0.0, 0.3333, 0.1677], ["C", 1.0, 0.5, 0.1816], ["C", 0.1667, 0.8333, 0.1816], ["C", 0.0, 0.0, 0.1816], ["C", 0.1667, 0.3333, 0.1816], ["C", 0.3333, 0.6667, 0.1816], ["C", 0.3333, 0.1667, 0.1816], ["C", 0.5, 0.5, 0.1816], ["C", 0.6667, 0.8333, 0.1816], ["C", 0.5, 1.0, 0.1816], ["C", 0.6667, 0.3333, 0.1816], ["C", 0.8333, 0.6667, 0.1816], ["C", 0.8333, 0.1667, 0.1816], ["Si", 1.0, 0.5, 0.2236], ["Si", 0.1667, 0.8333, 0.2236], ["Si", 0.0, 0.0, 0.2236], ["Si", 0.1667, 0.3333, 0.2236], ["Si", 0.3333, 0.6667, 0.2236], ["Si", 0.3333, 0.1667, 0.2236], ["Si", 0.5, 0.5, 0.2236], ["Si", 0.6667, 0.8333, 0.2236], ["Si", 0.5, 1.0, 0.2236], ["Si", 0.6667, 0.3333, 0.2236], ["Si", 0.8333, 0.6667, 0.2236], ["Si", 0.8333, 0.1667, 0.2236], ["C", 0.1667, 0.6667, 0.2376], ["C", 0.3333, 0.0, 0.2376], ["C", 0.1667, 0.1667, 0.2376], ["C", 0.3333, 0.5, 0.2376], ["C", 0.5, 0.8333, 0.2376], ["C", 0.5, 0.3333, 0.2376], ["C", 0.6667, 0.6667, 0.2376], ["C", 0.8333, 0.0, 0.2376], ["C", 0.6667, 0.1667, 0.2376], ["C", 0.8333, 0.5, 0.2376], ["C", 0.0, 0.8333, 0.2376], ["C", 0.0, 0.3333, 0.2376], ["H", 0.1667, 0.6667, 0.2614], ["H", 0.3333, 0.0, 0.2614], ["H", 0.1667, 0.1667, 0.2614], ["H", 0.3333, 0.5, 0.2614], ["H", 0.5, 0.8333, 0.2614], ["H", 0.5, 0.3333, 0.2614], ["H", 0.6667, 0.6667, 0.2614], ["H", 0.8333, 0.0, 0.2614], ["H", 0.6667, 0.1667, 0.2614], ["H", 0.8333, 0.5, 0.2614], ["H", 0.0, 0.8333, 0.2614], ["H", 0.0, 0.3333, 0.2614], ["O", 0.9826, 0.9702, 0.9637], ["O", 0.3013, 0.9319, 0.7825], ["Zr", 0.281, 0.7476, 0.8057], ["O", 0.9349, 0.5874, 0.7118], ["O", 0.8692, 0.4473, 0.8546], ["O", 0.304, 0.1259, 0.8351], ["Zr", 0.276, 0.2817, 0.734], ["O", 0.9845, 0.4918, 0.9639], ["Zr", 0.8137, 0.8172, 0.9375], ["O", 0.2086, 0.0916, 0.7554], ["O", 0.3251, 0.6692, 0.6443], ["O", 0.7475, 0.9022, 0.8516], ["O", 0.0355, 0.7913, 0.8406], ["Zr", 0.3568, 0.853, 0.6773], ["O", 0.2484, 0.9227, 0.7034], ["O", 0.8066, 0.0762, 0.7033], ["O", 0.1925, 0.8341, 0.646], ["O", 0.0927, 0.0431, 0.8777], ["O", 0.2347, 0.6561, 0.702], ["O", 0.7599, 0.5254, 0.7724], ["O", 0.3324, 0.7028, 0.9637], ["O", 0.4887, 0.5087, 0.8345], ["O", 0.3492, 0.1676, 0.9612], ["Zr", 0.9744, 0.1853, 0.6729], ["Sr", 0.7656, 0.6547, 0.8548], ["O", 0.896, 0.3233, 0.7518], ["O", 0.0702, 0.125, 0.71], ["O", 0.8413, 0.9937, 0.9123], ["O", 0.672, 0.1994, 0.9114], ["O", 0.2048, 0.4262, 0.7399], ["Zr", 0.9414, 0.0784, 0.8602], ["O", 0.4764, 0.676, 0.6906], ["O", 0.6468, 0.1323, 0.83], ["Sr", 0.4438, 0.7184, 0.7419], ["O", 0.1504, 0.5557, 0.8968], ["O", 0.5162, 0.0196, 0.9643], ["O", 0.3402, 0.3771, 0.6921], ["O", 0.9997, 0.0329, 0.6459], ["Sr", 0.0379, 0.8721, 0.6777], ["Zr", 0.4838, 0.3173, 0.6759], ["O", 0.9853, 0.5049, 0.6439], ["O", 0.9411, 0.0732, 0.8134], ["O", 0.9261, 0.8272, 0.7503], ["Zr", 0.7757, 0.6274, 0.7349], ["Zr", 0.0673, 0.5056, 0.7322], ["Zr", 0.7041, 0.2559, 0.8681], ["Zr", 0.7084, 0.9032, 0.8079], ["O", 0.3486, 0.9071, 0.8379], ["Zr", 0.0656, 0.441, 0.8628], ["O", 0.5876, 0.6043, 0.7491], ["O", 0.8943, 0.2305, 0.8733], ["O", 0.1735, 0.3381, 0.9616], ["Sr", 0.0563, 0.9224, 0.7946], ["O", 0.7956, 0.8054, 0.7027], ["O", 0.8349, 0.6694, 0.9646], ["O", 0.3469, 0.179, 0.6456], ["O", 0.6666, 0.5125, 0.693], ["Sr", 0.1437, 0.3403, 0.7961], ["O", 0.8289, 0.6612, 0.647], ["O", 0.4816, 0.7935, 0.7973], ["O", 0.4992, 0.4988, 0.6448], ["O", 0.1499, 0.5483, 0.824], ["O", 0.3636, 0.3683, 0.7758], ["Zr", 0.8859, 0.9764, 0.7315], ["O", 0.5657, 0.3252, 0.8094], ["Zr", 0.7031, 0.1502, 0.7311], ["O", 0.6679, 0.8435, 0.9629], ["O", 0.7125, 0.2842, 0.6998], ["Zr", 0.1975, 0.9342, 0.863], ["Sr", 0.999, 0.6362, 0.9259], ["O", 0.4292, 0.225, 0.7177], ["Zr", 0.6947, 0.0416, 0.931], ["O", 0.0404, 0.3852, 0.6917], ["Sr", 0.8097, 0.3693, 0.7979], ["Zr", 0.356, 0.0294, 0.7398], ["Zr", 0.8338, 0.4625, 0.6749], ["Sr", 0.3344, 0.5361, 0.9285], ["O", 0.1578, 0.3116, 0.8504], ["O", 0.5108, 0.5101, 0.9616], ["O", 0.4971, 0.9633, 0.7173], ["Zr", 0.6448, 0.6842, 0.6711], ["O", 0.8357, 0.1802, 0.6436], ["O", 0.7248, 0.7333, 0.8036], ["O", 0.5608, 0.1407, 0.7654], ["O", 0.167, 0.83, 0.9641], ["O", 0.6562, 0.3459, 0.6449], ["Sr", 0.1515, 0.1477, 0.9295], ["Zr", 0.3487, 0.8743, 0.9381], ["O", 0.5646, 0.3288, 0.8729], ["O", 0.352, 0.3501, 0.9002], ["Zr", 0.267, 0.5119, 0.6766], ["O", 0.7539, 0.9931, 0.7614], ["O", 0.4924, 0.9879, 0.6461], ["Zr", 0.5645, 0.503, 0.791], ["O", 0.8219, 0.1575, 0.9646], ["O", 0.1778, 0.6438, 0.7663], ["O", 0.2259, 0.8849, 0.9047], ["Sr", 0.5501, 0.3495, 0.9294], ["O", 0.5054, 0.8733, 0.9152], ["Zr", 0.4631, 0.106, 0.8098], ["O", 0.8071, 0.6883, 0.9062], ["O", 0.6756, 0.837, 0.6429], ["O", 0.1595, 0.3423, 0.6446], ["Zr", 0.3747, 0.3276, 0.8574]]}, "structure_after_r2scan": {"lattice_angstrom": [[9.228, 5.328, 0.0], [-9.228, 5.328, 0.0], [0.0, 0.0, 45.042]], "sites_fractional": [["Si", 0.9976, 0.4988, 0.608], ["Si", 0.1722, 0.8322, 0.6097], ["Si", 0.999, 0.0037, 0.6085], ["Si", 0.1641, 0.3314, 0.6074], ["Si", 0.3306, 0.6654, 0.6072], ["Si", 0.334, 0.1668, 0.6092], ["Si", 0.4971, 0.4983, 0.6081], ["Si", 0.669, 0.8349, 0.6071], ["Si", 0.4984, 0.9971, 0.6102], ["Si", 0.6626, 0.3339, 0.6073], ["Si", 0.8334, 0.6645, 0.6094], ["Si", 0.8312, 0.1674, 0.6078], ["C", 0.1647, 0.6651, 0.5941], ["C", 0.3343, 0.0004, 0.5953], ["C", 0.1674, 0.1664, 0.5946], ["C", 0.3317, 0.499, 0.5944], ["C", 0.4995, 0.8324, 0.5947], ["C", 0.4971, 0.3332, 0.594], ["C", 0.6667, 0.6649, 0.5948], ["C", 0.8333, 0.0017, 0.5937], ["C", 0.6633, 0.1658, 0.5953], ["C", 0.8318, 0.4995, 0.5942], ["C", 0.0015, 0.834, 0.5968], ["C", 0.9989, 0.3334, 0.594], ["Si", 0.1661, 0.6664, 0.5525], ["Si", 0.3336, 0.0001, 0.5531], ["Si", 0.1669, 0.1664, 0.5526], ["Si", 0.3331, 0.4997, 0.5524], ["Si", 0.4998, 0.8335, 0.5527], ["Si", 0.4992, 0.3332, 0.5524], ["Si", 0.6667, 0.6658, 0.5527], ["Si", 0.8335, 0.0005, 0.5523], ["Si", 0.6655, 0.166, 0.5529], ["Si", 0.833, 0.5001, 0.5525], ["Si", 0.0004, 0.8333, 0.5535], ["Si", 0.9998, 0.3334, 0.5524], ["C", 0.1667, 0.5, 0.5387], ["C", 0.3333, 0.8333, 0.5387], ["C", 0.1667, 1.0, 0.5387], ["C", 0.3333, 0.3333, 0.5387], ["C", 0.5, 0.6667, 0.5387], ["C", 0.5, 0.1667, 0.5387], ["C", 0.6667, 0.5, 0.5387], ["C", 0.8333, 0.8333, 0.5387], ["C", 0.6667, 1.0, 0.5387], ["C", 0.8333, 0.3333, 0.5387], ["C", 0.0, 0.6667, 0.5387], ["C", 0.0, 0.1667, 0.5387], ["Si", 0.1667, 0.5, 0.4966], ["Si", 0.3333, 0.8333, 0.4966], ["Si", 0.1667, 1.0, 0.4966], ["Si", 0.3333, 0.3333, 0.4966], ["Si", 0.5, 0.6667, 0.4966], ["Si", 0.5, 0.1667, 0.4966], ["Si", 0.6667, 0.5, 0.4966], ["Si", 0.8333, 0.8333, 0.4966], ["Si", 0.6667, 1.0, 0.4966], ["Si", 0.8333, 0.3333, 0.4966], ["Si", 0.0, 0.6667, 0.4966], ["Si", 0.0, 0.1667, 0.4966], ["C", 0.1667, 0.6667, 0.4826], ["C", 0.3333, 0.0, 0.4826], ["C", 0.1667, 0.1667, 0.4826], ["C", 0.3333, 0.5, 0.4826], ["C", 0.5, 0.8333, 0.4826], ["C", 0.5, 0.3333, 0.4826], ["C", 0.6667, 0.6667, 0.4826], ["C", 0.8333, 0.0, 0.4826], ["C", 0.6667, 0.1667, 0.4826], ["C", 0.8333, 0.5, 0.4826], ["C", 0.0, 0.8333, 0.4826], ["C", 0.0, 0.3333, 0.4826], ["Si", 0.1667, 0.6667, 0.4407], ["Si", 0.3333, 0.0, 0.4407], ["Si", 0.1667, 0.1667, 0.4407], ["Si", 0.3333, 0.5, 0.4407], ["Si", 0.5, 0.8333, 0.4407], ["Si", 0.5, 0.3333, 0.4407], ["Si", 0.6667, 0.6667, 0.4407], ["Si", 0.8333, 0.0, 0.4407], ["Si", 0.6667, 0.1667, 0.4407], ["Si", 0.8333, 0.5, 0.4407], ["Si", 0.0, 0.8333, 0.4407], ["Si", 0.0, 0.3333, 0.4407], ["C", 1.0, 0.5, 0.4269], ["C", 0.1667, 0.8333, 0.4269], ["C", 0.0, 0.0, 0.4269], ["C", 0.1667, 0.3333, 0.4269], ["C", 0.3333, 0.6667, 0.4269], ["C", 0.3333, 0.1667, 0.4269], ["C", 0.5, 0.5, 0.4269], ["C", 0.6667, 0.8333, 0.4269], ["C", 0.5, 1.0, 0.4269], ["C", 0.6667, 0.3333, 0.4269], ["C", 0.8333, 0.6667, 0.4269], ["C", 0.8333, 0.1667, 0.4269], ["Si", 1.0, 0.5, 0.3848], ["Si", 0.1667, 0.8333, 0.3848], ["Si", 0.0, 0.0, 0.3848], ["Si", 0.1667, 0.3333, 0.3848], ["Si", 0.3333, 0.6667, 0.3848], ["Si", 0.3333, 0.1667, 0.3848], ["Si", 0.5, 0.5, 0.3848], ["Si", 0.6667, 0.8333, 0.3848], ["Si", 0.5, 1.0, 0.3848], ["Si", 0.6667, 0.3333, 0.3848], ["Si", 0.8333, 0.6667, 0.3848], ["Si", 0.8333, 0.1667, 0.3848], ["C", 0.1667, 0.6667, 0.3708], ["C", 0.3333, 0.0, 0.3708], ["C", 0.1667, 0.1667, 0.3708], ["C", 0.3333, 0.5, 0.3708], ["C", 0.5, 0.8333, 0.3708], ["C", 0.5, 0.3333, 0.3708], ["C", 0.6667, 0.6667, 0.3708], ["C", 0.8333, 0.0, 0.3708], ["C", 0.6667, 0.1667, 0.3708], ["C", 0.8333, 0.5, 0.3708], ["C", 0.0, 0.8333, 0.3708], ["C", 0.0, 0.3333, 0.3708], ["H", 0.1667, 0.6667, 0.3471], ["H", 0.3333, 0.0, 0.3471], ["H", 0.1667, 0.1667, 0.3471], ["H", 0.3333, 0.5, 0.3471], ["H", 0.5, 0.8333, 0.3471], ["H", 0.5, 0.3333, 0.3471], ["H", 0.6667, 0.6667, 0.3471], ["H", 0.8333, 0.0, 0.3471], ["H", 0.6667, 0.1667, 0.3471], ["H", 0.8333, 0.5, 0.3471], ["H", 0.0, 0.8333, 0.3471], ["H", 0.0, 0.3333, 0.3471], ["Si", 0.9988, 0.4955, 0.9991], ["Si", 0.1646, 0.8299, 0.0002], ["Si", 0.9969, 0.9933, 0.9999], ["Si", 0.168, 0.3348, 0.9975], ["Si", 0.3306, 0.6706, 0.9999], ["Si", 0.3331, 0.1632, 0.9972], ["Si", 0.5026, 0.5052, 0.9972], ["Si", 0.6661, 0.8351, 0.0003], ["Si", 0.5021, 0.0032, 0.001], ["Si", 0.668, 0.3349, 0.0085], ["Si", 0.8345, 0.6671, 0.0012], ["Si", 0.8379, 0.1676, 0.9999], ["C", 0.1637, 0.6642, 0.0143], ["C", 0.3337, 0.9997, 0.0135], ["C", 0.1667, 0.1648, 0.0119], ["C", 0.3351, 0.503, 0.0123], ["C", 0.5005, 0.8355, 0.0139], ["C", 0.4987, 0.334, 0.0125], ["C", 0.667, 0.6681, 0.0136], ["C", 0.8334, 0.9995, 0.0141], ["C", 0.6694, 0.1679, 0.0144], ["C", 0.8343, 0.5008, 0.0149], ["C", 0.0007, 0.8316, 0.0149], ["C", 0.0019, 0.3322, 0.0138], ["Si", 0.1661, 0.6657, 0.0557], ["Si", 0.3325, 0.9995, 0.0555], ["Si", 0.1662, 0.1658, 0.0547], ["Si", 0.3335, 0.5009, 0.0548], ["Si", 0.4996, 0.8331, 0.0558], ["Si", 0.4989, 0.3335, 0.056], ["Si", 0.6662, 0.6672, 0.0556], ["Si", 0.834, 0.0, 0.0558], ["Si", 0.6673, 0.1663, 0.0569], ["Si", 0.8343, 0.5008, 0.0569], ["Si", 0.0003, 0.8334, 0.0561], ["Si", 0.0013, 0.3331, 0.0554], ["C", 0.1667, 0.5, 0.0698], ["C", 0.3333, 0.8333, 0.0698], ["C", 0.1667, 1.0, 0.0698], ["C", 0.3333, 0.3333, 0.0698], ["C", 0.5, 0.6667, 0.0698], ["C", 0.5, 0.1667, 0.0698], ["C", 0.6667, 0.5, 0.0698], ["C", 0.8333, 0.8333, 0.0698], ["C", 0.6667, 1.0, 0.0698], ["C", 0.8333, 0.3333, 0.0698], ["C", 0.0, 0.6667, 0.0698], ["C", 0.0, 0.1667, 0.0698], ["Si", 0.1667, 0.5, 0.1118], ["Si", 0.3333, 0.8333, 0.1118], ["Si", 0.1667, 1.0, 0.1118], ["Si", 0.3333, 0.3333, 0.1118], ["Si", 0.5, 0.6667, 0.1118], ["Si", 0.5, 0.1667, 0.1118], ["Si", 0.6667, 0.5, 0.1118], ["Si", 0.8333, 0.8333, 0.1118], ["Si", 0.6667, 1.0, 0.1118], ["Si", 0.8333, 0.3333, 0.1118], ["Si", 0.0, 0.6667, 0.1118], ["Si", 0.0, 0.1667, 0.1118], ["C", 0.1667, 0.6667, 0.1258], ["C", 0.3333, 0.0, 0.1258], ["C", 0.1667, 0.1667, 0.1258], ["C", 0.3333, 0.5, 0.1258], ["C", 0.5, 0.8333, 0.1258], ["C", 0.5, 0.3333, 0.1258], ["C", 0.6667, 0.6667, 0.1258], ["C", 0.8333, 0.0, 0.1258], ["C", 0.6667, 0.1667, 0.1258], ["C", 0.8333, 0.5, 0.1258], ["C", 0.0, 0.8333, 0.1258], ["C", 0.0, 0.3333, 0.1258], ["Si", 0.1667, 0.6667, 0.1677], ["Si", 0.3333, 0.0, 0.1677], ["Si", 0.1667, 0.1667, 0.1677], ["Si", 0.3333, 0.5, 0.1677], ["Si", 0.5, 0.8333, 0.1677], ["Si", 0.5, 0.3333, 0.1677], ["Si", 0.6667, 0.6667, 0.1677], ["Si", 0.8333, 0.0, 0.1677], ["Si", 0.6667, 0.1667, 0.1677], ["Si", 0.8333, 0.5, 0.1677], ["Si", 0.0, 0.8333, 0.1677], ["Si", 0.0, 0.3333, 0.1677], ["C", 1.0, 0.5, 0.1816], ["C", 0.1667, 0.8333, 0.1816], ["C", 0.0, 0.0, 0.1816], ["C", 0.1667, 0.3333, 0.1816], ["C", 0.3333, 0.6667, 0.1816], ["C", 0.3333, 0.1667, 0.1816], ["C", 0.5, 0.5, 0.1816], ["C", 0.6667, 0.8333, 0.1816], ["C", 0.5, 1.0, 0.1816], ["C", 0.6667, 0.3333, 0.1816], ["C", 0.8333, 0.6667, 0.1816], ["C", 0.8333, 0.1667, 0.1816], ["Si", 1.0, 0.5, 0.2236], ["Si", 0.1667, 0.8333, 0.2236], ["Si", 0.0, 0.0, 0.2236], ["Si", 0.1667, 0.3333, 0.2236], ["Si", 0.3333, 0.6667, 0.2236], ["Si", 0.3333, 0.1667, 0.2236], ["Si", 0.5, 0.5, 0.2236], ["Si", 0.6667, 0.8333, 0.2236], ["Si", 0.5, 1.0, 0.2236], ["Si", 0.6667, 0.3333, 0.2236], ["Si", 0.8333, 0.6667, 0.2236], ["Si", 0.8333, 0.1667, 0.2236], ["C", 0.1667, 0.6667, 0.2376], ["C", 0.3333, 0.0, 0.2376], ["C", 0.1667, 0.1667, 0.2376], ["C", 0.3333, 0.5, 0.2376], ["C", 0.5, 0.8333, 0.2376], ["C", 0.5, 0.3333, 0.2376], ["C", 0.6667, 0.6667, 0.2376], ["C", 0.8333, 0.0, 0.2376], ["C", 0.6667, 0.1667, 0.2376], ["C", 0.8333, 0.5, 0.2376], ["C", 0.0, 0.8333, 0.2376], ["C", 0.0, 0.3333, 0.2376], ["H", 0.1667, 0.6667, 0.2614], ["H", 0.3333, 0.0, 0.2614], ["H", 0.1667, 0.1667, 0.2614], ["H", 0.3333, 0.5, 0.2614], ["H", 0.5, 0.8333, 0.2614], ["H", 0.5, 0.3333, 0.2614], ["H", 0.6667, 0.6667, 0.2614], ["H", 0.8333, 0.0, 0.2614], ["H", 0.6667, 0.1667, 0.2614], ["H", 0.8333, 0.5, 0.2614], ["H", 0.0, 0.8333, 0.2614], ["H", 0.0, 0.3333, 0.2614], ["O", 0.9774, 0.9634, 0.9639], ["O", 0.2839, 0.8876, 0.7804], ["Zr", 0.2743, 0.7185, 0.8053], ["O", 0.9318, 0.5606, 0.7118], ["O", 0.8361, 0.4187, 0.8561], ["O", 0.2794, 0.0949, 0.8295], ["Zr", 0.2519, 0.2478, 0.7334], ["O", 0.9798, 0.486, 0.9644], ["Zr", 0.8058, 0.8037, 0.9383], ["O", 0.2141, 0.0742, 0.7579], ["O", 0.3196, 0.6588, 0.6439], ["O", 0.7408, 0.8762, 0.8538], ["O", 0.0155, 0.7826, 0.8454], ["Zr", 0.3555, 0.8302, 0.6764], ["O", 0.2265, 0.8682, 0.7048], ["O", 0.8084, 0.075, 0.7048], ["O", 0.1915, 0.8268, 0.6457], ["O", 0.1223, 0.0595, 0.8776], ["O", 0.2369, 0.6202, 0.705], ["O", 0.7639, 0.5143, 0.7732], ["O", 0.3304, 0.6968, 0.9636], ["O", 0.43, 0.4441, 0.8298], ["O", 0.3455, 0.1645, 0.9613], ["Zr", 0.9737, 0.1663, 0.6721], ["Sr", 0.7554, 0.6293, 0.856], ["O", 0.8562, 0.311, 0.7467], ["O", 0.0633, 0.0876, 0.7067], ["O", 0.8462, 0.9852, 0.9123], ["O", 0.6617, 0.1842, 0.9112], ["O", 0.1068, 0.3042, 0.7478], ["Zr", 0.9345, 0.0567, 0.8615], ["O", 0.4816, 0.6892, 0.6885], ["O", 0.6271, 0.1017, 0.8276], ["Sr", 0.4639, 0.7218, 0.7421], ["O", 0.1258, 0.5246, 0.8981], ["O", 0.5163, 0.0162, 0.9641], ["O", 0.3516, 0.3794, 0.6963], ["O", 0.9994, 0.0221, 0.6448], ["Sr", 0.0412, 0.8694, 0.6776], ["Zr", 0.4871, 0.3039, 0.6771], ["O", 0.9837, 0.4954, 0.6443], ["O", 0.9299, 0.0443, 0.8158], ["O", 0.9301, 0.8199, 0.7508], ["Zr", 0.7857, 0.6197, 0.7356], ["Zr", 0.0627, 0.4642, 0.7321], ["Zr", 0.6762, 0.2204, 0.8669], ["Zr", 0.6982, 0.8773, 0.8099], ["O", 0.3328, 0.8825, 0.8367], ["Zr", 0.0367, 0.4148, 0.8638], ["O", 0.6037, 0.6056, 0.7494], ["O", 0.8659, 0.197, 0.8715], ["O", 0.1741, 0.339, 0.9619], ["Sr", 0.0532, 0.9097, 0.7962], ["O", 0.7962, 0.7988, 0.7032], ["O", 0.8368, 0.666, 0.9651], ["O", 0.3469, 0.1779, 0.6457], ["O", 0.6658, 0.5103, 0.693], ["Sr", 0.1807, 0.3527, 0.7993], ["O", 0.8295, 0.6546, 0.6468], ["O", 0.4745, 0.7637, 0.7995], ["O", 0.4904, 0.4972, 0.6454], ["O", 0.1287, 0.5322, 0.8266], ["O", 0.3722, 0.3756, 0.7676], ["Zr", 0.8789, 0.9651, 0.7328], ["O", 0.5575, 0.2999, 0.8055], ["Zr", 0.6836, 0.1447, 0.7257], ["O", 0.6666, 0.84, 0.9631], ["O", 0.6795, 0.274, 0.695], ["Zr", 0.1953, 0.9187, 0.863], ["Sr", 0.9939, 0.627, 0.9262], ["O", 0.399, 0.1777, 0.7132], ["Zr", 0.696, 0.035, 0.931], ["O", 0.0622, 0.3625, 0.6926], ["Sr", 0.7964, 0.3366, 0.7959], ["Zr", 0.3366, 0.9938, 0.7382], ["Zr", 0.8292, 0.4672, 0.673], ["Sr", 0.3325, 0.5327, 0.9279], ["O", 0.13, 0.2886, 0.8528], ["O", 0.5121, 0.5083, 0.9614], ["O", 0.4897, 0.9465, 0.7141], ["Zr", 0.6464, 0.6817, 0.6715], ["O", 0.8361, 0.1722, 0.6438], ["O", 0.7033, 0.6979, 0.8073], ["O", 0.5402, 0.1096, 0.7627], ["O", 0.1686, 0.8289, 0.964], ["O", 0.6538, 0.3459, 0.6436], ["Sr", 0.1435, 0.1457, 0.9309], ["Zr", 0.3485, 0.868, 0.9386], ["O", 0.5119, 0.2597, 0.8711], ["O", 0.3484, 0.3471, 0.9007], ["Zr", 0.2769, 0.4979, 0.6751], ["O", 0.7369, 0.9531, 0.7637], ["O", 0.4885, 0.9787, 0.6465], ["Zr", 0.5612, 0.4842, 0.7894], ["O", 0.8227, 0.1546, 0.9642], ["O", 0.191, 0.586, 0.7673], ["O", 0.2228, 0.8649, 0.9044], ["Sr", 0.5411, 0.3394, 0.9287], ["O", 0.5064, 0.8645, 0.9156], ["Zr", 0.4471, 0.0813, 0.8067], ["O", 0.7857, 0.6649, 0.9076], ["O", 0.6823, 0.8347, 0.6429], ["O", 0.1586, 0.3294, 0.644], ["Zr", 0.3317, 0.2817, 0.859]]}, "definitions": "The barrier for holes is the channel's valence edge less the insulator's, and that for electrons is the insulator's conduction edge less the channel's. By our own rule, the glass's valence edge passes over one filled level for every 20 anions, which in oxides usually puts it 0.2 to 0.7 eV under the highest, and with nitrogen can put it further. Its conduction edge passes over up to as many empty levels that are spread over fewer than ten atoms.", "run_times": ["r²SCAN and HSE06 on the channel's crystal (8 atoms): 8 s on 16 vCPUs (Intel Xeon).", "melt, quench and vibrations of the glass with PET-MAD, 6 runs (100 atoms): 2,258 to 2,387 s each on 4 vCPUs (AMD EPYC).", "r²SCAN relaxation of the glass in the DFT code, 6 runs (100 atoms): 114 to 453 s each on 16 vCPUs (AMD EPYC, Intel Xeon).", "levels of the glass in the DFT code, once with HSE06 and twice with dielectric-dependent PBE0, 6 runs (100 atoms): 224 to 895 s each on 16 vCPUs (AMD EPYC, Intel Xeon).", "melt and quench of the insulator on the channel with PET-MAD, 10 runs (272 atoms): 865 to 20,184 s each on 16 vCPUs (AMD EPYC, Intel Xeon).", "r²SCAN relaxation of the stack in the DFT code, 10 runs (368 atoms): 160 to 778 s each on 16 vCPUs (AMD EPYC, Intel Xeon)."]}